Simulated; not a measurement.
{"formula": "VPt2", "space_group": "Immm", "property": "a structure, formation energy and energy above competing phases from up to four learned potentials", "method": {"name": "a look by learned potentials, starting from the crystal as relaxed in r²SCAN", "program": "UPET 0.3.1; MACE 0.3.16; ASE 3.30", "run_in": "the learned potential PET-OMATPES", "as_run": ["Learned potentials relaxed the crystal again, with its symmetry kept, so the structure and all values here come from their relaxations and not from DFT's. They give no moments and no gap. This is PET-OMATPES's structure."], "in_general": "Up to four learned potentials, and not DFT, relax the crystal, its elements and its likeliest competing phases: PET-MAD 1.6 and PET-OMATPES, which learned r²SCAN, and PET-OMat and MACE-MPA-0, which learned PBE. The first that suits it gives the values. None has dispersion or tells magnetic orders apart. For nine in ten dense, nonmagnetic crystals, volume was within 1% of r²SCAN's, and energy above competing phases within 25 meV per atom. ASE relaxes each structure, and our own scripts compare their energies. A gas is taken as a solid, with a fixed correction to r²SCAN's gas in the potentials that learned that functional."}, "notes": ["potential | learned from | space group | volume (Å³ per atom) | formation energy (eV per atom) | height above the lowest mixture (meV per atom)", "Fixed settings of the potentials' relaxations of a crystal and its competing phases, unless a run says otherwise: BFGS moves the atoms and the cell together, in steps of up to 0.15 Å, until the forces are under 0.003 eV/Å or ten energies in a row lie within 0.04 meV per atom. It stops after 300 steps, or fewer in a cell of over 20 atoms, and has then settled only if its energy moved by under 2 meV per atom in the last fifth of those steps."], "caution": "Some of these results are doubtful; see the notes after them.", "values": {"volume_in_a_learned_potential_at_its_own_relaxed_structure_in_Å³_per_atom": 14.43, "formation_energy_in_a_learned_potential_at_its_own_relaxed_structures_in_eV_per_atom": -0.598, "energy_above_competing_phases_in_a_learned_potential_at_its_own_relaxed_structures_in_meV_per_atom": -30}, "structure": {"cell": {"a": 2.73, "b": 3.823, "c": 8.363}, "sites": [["V", "2a", 0, 0, 0], ["Pt", "4i", 0, 0, 0.3383]], "relaxed_in": "r²SCAN", "starting_structure": "a measured one from the Crystallography Open Database"}, "notes_on_the_results": {"notes": ["Learned potentials relaxed the crystal again, with its symmetry kept, so the structure and all values here come from their relaxations and not from DFT's. They give no moments and no gap. This is PET-OMATPES's structure.", "Relaxed VPt₂: space group Immm, 3 atoms in the primitive cell, 14.43 Å³ per atom, 16.92 g/cm³", "{\"group\": \"Immm\", \"cell\": {\"a\": 2.725, \"b\": 3.791, \"c\": 8.383}, \"sites\": [[\"V\", \"2a\", 0, 0, 0], [\"Pt\", \"4i\", 0, 0, 0.3397]]}", "Neighbours: V has 10 Pt (8 at 2.69 and 2 at 2.85 Å) and 2 V at 2.73 Å [cuboctahedron]. Pt has 7 Pt (1 at 2.69, 2 at 2.73 and 4 at 2.78 Å) and 5 V (4 at 2.69 and 1 at 2.85 Å) [cuboctahedron].", "PET-OMATPES | r²SCAN | Immm | 14.43 | −0.598 | −30", "PET-OMat | PBE | Immm | 14.70 | −0.557 | −39", "MACE-MPA-0 | PBE | Immm | 14.70 | −0.538 | −32", "Each potential's energies are on its own scale. It relaxed the elements too, and the listed phases that were likeliest to compete: 7 compounds of other formulas. In PET-OMATPES the energy above these competing phases is −30 meV per atom, which is the height above the mixture.", "PET-MAD is left out, since it learned from calculations without spin. Given the above, the following numbers count as no result, and can be far off. PET-MAD gave a volume of 14.42 Å³ per atom, a formation energy of −0.589 eV per atom and a height of −43 meV per atom above the lowest mixture.", "In PET-OMATPES, the lowest mixture is 67% V₃Pt₅ (from Alexandria, space group P4/mmm) and 33% VPt₃ (from the Materials Project, space group Pm-3m), by atoms. In PET-OMat and PET-MAD, it is 67% V₃Pt₅ (from Alexandria, space group P4/mmm) and 33% VPt₃ (structure by analogy, space group Pmmn), by atoms. In MACE-MPA-0, it is 67% V₃Pt₅ (from Alexandria, space group P4/mmm) and 33% VPt₃ (structure by analogy, space group P2_1/m), by atoms.", "Relaxing the crystal took 8 steps in PET-OMATPES (from PET-OMat's result), 9 steps in PET-OMat and 12 steps in MACE-MPA-0."]}, "run_times": {"this_calculation": ["The learned potentials MACE-MPA-0, PET-MAD, PET-OMat and PET-OMATPES, relaxation in each, 12 runs: from 19 s (1 atom) to 37 s (16 atoms) on 4 vCPUs (AMD EPYC), summing to 5.5 min."]}}